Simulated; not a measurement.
{"formula": "Tl2S", "space_group": "R3", "property": "an insulator's quasiparticle gap, as photoemission measures it", "method": {"name": "a repeat of G₀W₀, starting from the crystal as relaxed in r²SCAN+rVV10", "program": "VASP 6.6.1", "settings": {"start": "r²SCAN"}, "as_run": ["VASP couldn't repeat G₀W₀ from r²SCAN. Its runs for the basis gave no result. GW on this cell needed more memory than we give it."], "the_first_calculation_in_general": "One step of many-body perturbation theory corrects a starting functional's band edges for screened exchange and correlation. Excitons, phonons and spin–orbit coupling, which usually lower absorption edges, are left out. Started from r²SCAN it averaged 0.1 eV above 24 simple solids' measured gaps, and started from HSE06 0.3, scattering by 0.2. From r²SCAN, shallow filled d levels left gaps too narrow, by 1.4 eV in CuCl and 0.5 in ZnO, probably partly because our basis is incomplete. Our DFT code calculates the quasiparticle levels. Our own scripts extrapolate them in plane waves and k-points, interpolate the corrections onto the crystal's denser bands, and for heavy atoms may estimate spin–orbit coupling from its effect in r²SCAN."}, "values": {}, "structure": {"cell": {"a": 12.185, "c": 18.175}, "sites": [["Tl", "9b", 0.0758, 0.8754, 0], ["Tl", "9b", 0.0918, 0.5611, 0.9788], ["Tl", "9b", 0.0926, 0.5666, 0.3093], ["Tl", "9b", 0.197, 0.4231, 0.8488], ["Tl", "9b", 0.202, 0.0775, 0.8268], ["Tl", "9b", 0.2041, 0.0809, 0.4933], ["S", "3a", 0, 0, 0.1147], ["S", "3a", 0, 0, 0.3818], ["S", "3a", 0, 0, 0.7142], ["S", "9b", 0.0021, 0.6601, 0.1021], ["S", "9b", 0.0074, 0.3413, 0.7239]], "relaxed_in": "r²SCAN+rVV10", "starting_structure": "a measured one from the Crystallography Open Database"}, "notes_on_the_results": {"notes": ["VASP couldn't repeat G₀W₀ from r²SCAN. Its runs for the basis gave no result. GW on this cell needed more memory than we give it.", "On its main run's k-points VASP gives 1.37 eV and our DFT code 1.36. VASP's figure is set aside, since the two codes' PAW files differ in so small a basis."]}, "run_times": {"this_calculation": ["VASP, G₀W₀@r²SCAN quasiparticle energies with their ground state (27 atoms, 1 k-point, 1,980 bands, 100 eV screening cutoff): 28 min on 60 vCPUs (AMD EPYC).", "VASP, G₀W₀@r²SCAN quasiparticle energies with their ground state, out of memory (27 atoms, 1 k-point, 165 eV screening cutoff): 2.5 min on 60 vCPUs (AMD EPYC).", "Together these used 30 vCPU-hours."]}}